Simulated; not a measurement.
{"material": "amorphous SiO₂/largely crystalline HfO₂ with an oxide layer of 75% B and 25% Ga", "family": "dipole layers between amorphous silica and largely crystalline hafnia", "design": {"dopant": "B", "codopant": "Ga", "share": 25}, "added_cations_1e14_per_cm2": {"B": 5.44, "Ga": 1.81}, "method": "Learned potentials made this structure. NEP89 quenched the two films, and PET-MAD relaxed them, and then, with every mass set to 25 u, melted the middle of the stack at 5000 K, held it at 3200 K for 4.5 ps, cooled it to 1400 K in 9 ps and then to 100 K, and relaxed it. r²SCAN at 500 eV (PAW, Γ point, dipole correction) then relaxed it for up to 12 steps, towards 0.12 eV/Å. Atoms tagged 0 stayed where the potentials put them, and those tagged 2 moved as one body. The undoped stacks' and crystalline oxides' values were calculated beforehand in the DFT code, with the same PAW files. A threshold shift is the vacuum step of a blank, which is the same stack with a layer of HfO₂, less this stack's.", "check_against_measurements": "This method missed its check: for six elements, differences between mean shifts were 0.32 V off, where 0.25 was allowed and predicting no change gives 0.44. That supports a large change's direction, and not its size. The other quantities are unchecked. No measured shift was compared for B. No measured shift was compared for Ga.", "limits": "There is no silicon channel, gate metal or fixed charge, and the layer was put at the interface by hand. The potentials have no explicit long-range electrostatics. PET-MAD's energies favour large dipoles more than r²SCAN's do, so it probably exaggerates differences between layers. The slab's free faces can set its gap. The melt's height is fixed by an assumed volume for each oxide, which the added thickness mostly repeats.", "note": "This is one small glass. Its step scatters from glass to glass by 0.6 to 1.2 V, depending on the layer, so only the mean of many is a prediction. A state's shares are as the DFT code divides it among the atoms, and another division would give other shares.", "zero_of_the_shifts": "The blank only adds HfO₂ to HfO₂, which should shift nothing, yet its vacuum step lies 0.26 ± 0.05 V from that of the stack with no layer, for an unknown cause. So the zero of these shifts is unsure by about that much, and those from the blank were mostly more negative than the measured ones.", "threshold_shift_of_all_cells_V": {"mean": 0.026, "standard_error": 0.08, "cells": 128, "mean_from_the_stack_with_no_layer": 0.29}, "r2SCAN": {"vacuum_step_hafnia_less_silica_eV": -1.943, "slab_gap_eV": 4.068, "highest_filled_state_shares": {"O": 0.95, "Si": 0.02, "Hf": 0.01, "B": 0.01, "Ga": 0.01}, "lowest_empty_state_shares": {"O": 0.39, "Si": 0.0, "Hf": 0.61, "B": 0.0, "Ga": 0.0}, "threshold_shift_V": 0.442, "largest_force_left_eV_per_angstrom": 0.187, "dopants": {"B": {"effective_coordination_number": 2.91, "oxygen_bond_angstrom": 1.371, "share_of_its_oxygens_on_Si": 0.25, "share_of_its_oxygens_on_Hf": 0.69}, "Ga": {"effective_coordination_number": 4.7, "oxygen_bond_angstrom": 1.889, "share_of_its_oxygens_on_Si": 0.5, "share_of_its_oxygens_on_Hf": 0.6}}, "Si_O_Si_bridges": 42, "oxygens_on_one_Si": 12, "O_O_bonds": 0}, "structure_from_the_learned_potentials": {"cell_angstrom": [10.5, 10.5, 29.0], "elements": "O Si O O O O Si O O O Si O O O Si O O Si O Si O Si O O O Si O Si Si O Si Si O O O O Si O O O O O Si O O O O O Si Si Si Si O O O O O O O O Si O O Si Si Si O O Si O Si O O Hf O Hf Hf Hf Hf O Hf O Hf Hf O O Hf O Hf O Hf O Hf O O Hf O O O Hf O Hf O O O O O O O O O O Hf O O O O O O O O O O O Hf Hf Hf O Hf O O Hf O O O O Hf O Hf O Hf O O O B O B O O O O O O O Ga O O O B B B Ga B O", "tags": "01010000100110100100010101110100001000111101111011010101101111101001001111221122122112121211222211111221222112212122211112221221111212111222212111111111111111111111", "positions_angstrom": [[2.121, 7.28, 5.425], [6.466, 9.3, 9.994], [10.264, 1.556, 8.16], [3.284, 0.969, 14.87], [2.691, 8.242, 7.915], [8.355, 8.876, 6.98], [4.831, 10.38, 6.309], [0.05, 10.174, 6.2], [8.33, 10.274, 12.388], [6.27, 8.581, 8.548], [0.687, 0.964, 6.937], [2.527, 9.078, 11.542], [1.34, 2.352, 10.143], [10.127, 7.461, 5.796], [1.326, 8.015, 11.532], [0.096, 8.623, 8.212], [5.405, 4.219, 6.575], [5.244, 5.6, 10.384], [1.073, 3.748, 7.765], [0.381, 2.865, 8.919], [3.674, 9.359, 5.731], [9.195, 3.622, 11.194], [3.021, 3.514, 5.902], [7.932, 8.696, 10.397], [0.8, 4.905, 5.441], [6.585, 1.243, 16.92], [6.901, 5.901, 13.763], [1.821, 1.526, 14.378], [0.868, 6.426, 6.009], [0.755, 0.906, 15.417], [1.425, 3.586, 6.19], [3.498, 0.993, 8.532], [4.831, 1.484, 5.835], [4.603, 10.494, 7.901], [6.671, 0.396, 10.444], [6.742, 6.724, 6.818], [9.913, 8.779, 6.75], [4.023, 2.496, 8.134], [3.443, 0.582, 10.083], [2.662, 3.666, 11.955], [4.018, 5.409, 13.424], [8.402, 4.934, 11.683], [6.857, 8.356, 7.062], [3.727, 5.984, 10.877], [1.408, 6.957, 12.749], [9.71, 3.743, 9.646], [6.423, 6.485, 11.081], [1.055, 6.288, 7.628], [3.82, 4.757, 12.0], [7.526, 6.167, 12.223], [1.317, 7.613, 8.518], [8.811, 8.844, 11.75], [0.813, 2.128, 5.787], [10.41, 8.834, 11.608], [2.126, 0.716, 7.679], [4.315, 0.221, 12.513], [1.497, 1.464, 12.794], [6.137, 9.443, 6.066], [8.328, 2.267, 11.274], [1.337, 7.272, 10.083], [3.842, 9.951, 11.212], [0.026, 3.484, 12.114], [5.23, 4.194, 11.275], [5.452, 5.758, 7.188], [7.449, 1.012, 11.755], [3.242, 7.932, 6.397], [4.287, 6.706, 6.582], [5.039, 8.96, 10.698], [4.372, 2.923, 6.591], [5.309, 5.519, 8.795], [1.402, 2.716, 11.732], [8.404, 7.487, 12.571], [7.566, 4.648, 19.877], [7.521, 5.844, 18.276], [2.534, 3.389, 21.554], [4.284, 4.803, 22.04], [0.411, 5.823, 18.432], [9.206, 3.045, 19.465], [4.284, 10.05, 22.053], [6.038, 5.915, 21.759], [4.097, 2.588, 16.025], [9.533, 3.385, 21.558], [0.784, 4.8, 22.04], [2.564, 8.636, 19.454], [3.541, 7.416, 18.279], [2.534, 0.663, 21.757], [9.731, 8.747, 19.459], [4.283, 8.676, 23.525], [6.114, 9.146, 19.26], [7.78, 3.428, 23.512], [5.735, 2.966, 19.556], [7.998, 1.966, 16.685], [9.535, 2.134, 23.141], [2.533, 8.637, 21.57], [4.28, 3.431, 23.51], [0.785, 10.048, 22.053], [7.951, 9.627, 19.926], [7.543, 2.047, 19.546], [5.664, 1.063, 15.562], [3.147, 6.42, 16.625], [2.057, 9.465, 17.49], [7.786, 4.801, 22.043], [0.783, 6.235, 23.57], [6.331, 7.353, 18.633], [4.284, 0.992, 23.57], [6.031, 3.39, 21.556], [6.031, 8.638, 21.57], [0.019, 1.826, 18.662], [5.529, 2.416, 17.533], [0.784, 0.991, 23.571], [0.787, 3.429, 23.51], [5.242, 8.922, 14.753], [2.534, 7.382, 23.149], [0.753, 4.389, 19.909], [7.789, 6.234, 23.573], [9.534, 0.658, 21.762], [6.036, 0.663, 21.759], [9.137, 7.026, 18.563], [9.343, 4.466, 17.96], [2.606, 2.16, 17.505], [0.867, 9.899, 19.916], [9.535, 5.913, 21.755], [9.532, 8.634, 21.568], [4.284, 6.236, 23.569], [8.559, 3.817, 15.881], [7.782, 10.048, 22.055], [6.034, 2.139, 23.14], [8.783, 5.829, 15.276], [2.685, 3.477, 19.334], [6.444, 10.372, 17.748], [4.055, 2.042, 19.765], [2.535, 2.139, 23.139], [4.259, 9.667, 19.908], [2.533, 5.915, 21.754], [2.506, 7.248, 14.893], [7.81, 3.214, 14.132], [1.062, 0.816, 17.369], [7.784, 0.989, 23.575], [9.536, 7.381, 23.149], [0.784, 8.676, 23.525], [6.036, 7.384, 23.151], [4.319, 4.558, 19.783], [7.779, 8.675, 23.526], [1.262, 5.32, 14.445], [0.925, 8.645, 17.213], [4.043, 4.573, 16.147], [1.783, 6.539, 14.016], [6.492, 1.592, 12.972], [1.045, 7.309, 17.012], [6.921, 4.744, 16.782], [5.456, 3.271, 14.379], [2.144, 4.986, 17.834], [5.082, 6.784, 15.744], [2.15, 3.116, 14.769], [4.863, 0.064, 14.191], [10.277, 9.372, 17.486], [7.213, 7.665, 15.349], [0.899, 7.34, 19.685], [6.614, 2.693, 13.822], [5.826, 7.861, 15.272], [1.109, 4.086, 14.939], [5.245, 5.149, 14.736], [7.747, 6.512, 14.848], [0.023, 3.657, 15.588]]}, "structure_after_r2SCAN": {"cell_angstrom": [10.5, 10.5, 29.0], "elements": "O Si O O O O Si O O O Si O O O Si O O Si O Si O Si O O O Si O Si Si O Si Si O O O O Si O O O O O Si O O O O O Si Si Si Si O O O O O O O O Si O O Si Si Si O O Si O Si O O Hf O Hf Hf Hf Hf O Hf O Hf Hf O O Hf O Hf O Hf O Hf O O Hf O O O Hf O Hf O O O O O O O O O O Hf O O O O O O O O O O O Hf Hf Hf O Hf O O Hf O O O O Hf O Hf O Hf O O O B O B O O O O O O O Ga O O O B B B Ga B O", "tags": "01010000100110100100010101110100001000111101111011010101101111101001001111221122122112121211222211111221222112212122211112221221111212111222212111111111111111111111", "positions_angstrom": [[2.121, 7.28, 5.425], [6.507, 9.328, 9.958], [10.264, 1.556, 8.16], [3.108, 0.854, 14.814], [2.691, 8.242, 7.915], [8.355, 8.876, 6.98], [4.831, 10.38, 6.309], [0.05, 10.174, 6.2], [8.352, 10.346, 12.306], [6.27, 8.581, 8.548], [0.687, 0.964, 6.937], [2.563, 8.973, 11.49], [1.375, 2.381, 10.112], [10.127, 7.461, 5.796], [1.312, 7.979, 11.49], [0.096, 8.623, 8.212], [5.405, 4.219, 6.575], [5.259, 5.628, 10.382], [1.073, 3.748, 7.765], [0.381, 2.865, 8.919], [3.674, 9.359, 5.731], [9.228, 3.682, 11.167], [3.021, 3.514, 5.902], [7.981, 8.729, 10.345], [0.8, 4.905, 5.441], [6.485, 1.264, 16.678], [6.903, 6.02, 13.697], [1.7, 1.488, 14.267], [0.868, 6.426, 6.009], [0.564, 0.973, 15.276], [1.425, 3.586, 6.19], [3.498, 0.993, 8.532], [4.831, 1.484, 5.835], [4.603, 10.494, 7.901], [6.732, 0.435, 10.302], [6.742, 6.724, 6.818], [9.913, 8.779, 6.75], [4.023, 2.496, 8.134], [3.433, 0.557, 10.078], [2.702, 3.701, 11.954], [4.104, 5.423, 13.476], [8.446, 5.0, 11.66], [6.857, 8.356, 7.062], [3.764, 6.024, 10.926], [1.334, 6.847, 12.662], [9.733, 3.788, 9.62], [6.458, 6.523, 11.025], [1.055, 6.288, 7.628], [3.879, 4.787, 12.043], [7.558, 6.241, 12.172], [1.317, 7.613, 8.518], [8.844, 8.909, 11.702], [0.813, 2.128, 5.787], [10.448, 8.871, 11.598], [2.126, 0.716, 7.679], [4.233, 0.163, 12.519], [1.464, 1.455, 12.675], [6.137, 9.443, 6.066], [8.388, 2.31, 11.21], [1.292, 7.219, 10.064], [3.838, 9.912, 11.183], [0.07, 3.554, 12.08], [5.268, 4.229, 11.28], [5.452, 5.758, 7.188], [7.468, 1.06, 11.628], [3.242, 7.932, 6.397], [4.287, 6.706, 6.582], [5.105, 8.996, 10.711], [4.372, 2.923, 6.591], [5.309, 5.519, 8.795], [1.436, 2.766, 11.685], [8.42, 7.569, 12.535], [7.284, 4.813, 19.424], [7.272, 6.005, 17.752], [2.272, 3.54, 21.205], [4.023, 4.954, 21.691], [0.151, 5.925, 18.074], [8.946, 3.201, 19.144], [4.022, 10.201, 21.704], [5.777, 6.066, 21.411], [3.981, 2.553, 15.803], [9.271, 3.536, 21.209], [0.522, 4.951, 21.691], [2.323, 8.682, 19.111], [3.248, 7.362, 18.043], [2.272, 0.814, 21.408], [9.473, 8.842, 19.096], [4.021, 8.827, 23.176], [5.861, 9.195, 18.991], [7.518, 3.578, 23.164], [5.515, 3.128, 19.231], [7.904, 1.999, 16.463], [9.273, 2.285, 22.793], [2.272, 8.788, 21.221], [4.019, 3.582, 23.162], [0.523, 10.199, 21.704], [7.702, 9.716, 19.609], [7.324, 2.171, 19.311], [5.558, 1.046, 15.337], [2.951, 6.387, 16.336], [1.863, 9.492, 17.176], [7.524, 4.952, 21.694], [0.522, 6.386, 23.222], [6.077, 7.396, 18.389], [4.023, 1.143, 23.221], [5.77, 3.541, 21.207], [5.77, 8.789, 21.221], [-0.15, 2.026, 18.432], [5.44, 2.44, 17.272], [0.523, 1.142, 23.223], [0.525, 3.58, 23.162], [5.51, 8.884, 14.663], [2.273, 7.533, 22.8], [0.464, 4.555, 19.59], [7.528, 6.385, 23.224], [9.272, 0.808, 21.413], [5.774, 0.814, 21.41], [8.871, 7.122, 18.201], [9.095, 4.554, 17.575], [2.428, 2.165, 17.287], [0.618, 10.051, 19.509], [9.274, 6.064, 21.406], [9.271, 8.785, 21.22], [4.022, 6.387, 23.22], [8.526, 3.799, 15.566], [7.521, 10.199, 21.706], [5.773, 2.29, 22.792], [8.863, 5.831, 15.085], [2.423, 3.566, 19.008], [6.295, 10.394, 17.489], [3.861, 2.181, 19.478], [2.273, 2.29, 22.79], [3.997, 9.76, 19.554], [2.271, 6.066, 21.406], [2.498, 7.507, 14.676], [7.67, 3.252, 13.886], [0.862, 0.863, 17.236], [7.523, 1.14, 23.226], [9.274, 7.532, 22.8], [0.523, 8.827, 23.176], [5.774, 7.535, 22.802], [4.037, 4.685, 19.447], [7.518, 8.826, 23.178], [1.529, 5.425, 14.623], [0.723, 8.702, 16.87], [3.935, 4.517, 16.089], [1.81, 6.648, 13.924], [6.408, 1.621, 12.729], [0.827, 7.366, 16.663], [6.725, 4.774, 16.214], [5.324, 3.219, 14.187], [1.843, 4.991, 17.507], [4.944, 6.811, 15.734], [2.122, 3.092, 14.605], [4.679, -0.118, 14.191], [10.068, 9.426, 17.138], [7.178, 7.444, 15.588], [0.602, 7.459, 19.351], [6.472, 2.69, 13.588], [5.809, 7.786, 15.313], [1.157, 4.118, 14.799], [5.332, 5.067, 14.831], [7.751, 6.475, 14.787], [-0.024, 3.7, 15.238]]}, "run_times": ["melt and quench of 2 cells with the learned potential PET-MAD, 64 runs (164 atoms): 2,203 to 5,410 s each on 4 vCPUs (AMD EPYC, Intel Xeon).", "r²SCAN relaxation, 128 runs (164 atoms): 99 to 746 s each on 16 vCPUs (AMD EPYC, Intel Xeon).", "HSE06 single point, 4 runs (164 atoms): 382 to 985 s each on 16 vCPUs (AMD EPYC, Intel Xeon)."]}